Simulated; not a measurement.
{"property": "core-level binding energies and their shifts (XPS)", "surface": "hydroxylated monoclinic HfO₂(-111), with 2.3 terminal OH and 2.3 bridging OH per nm²", "species": "What this step leaves on the surface.", "step": "Co-reactant's ligand exchange, on hydroxylated monoclinic HfO₂(-111), with 2.3 terminal OH and 2.3 bridging OH per nm²: first Hf(OtBu)₄ binds at O–H and loses OtBu as tBuOH; and in this step H₂O replaces the grafted group's OtBu with OH, releasing tBuOH", "equation": "O–Hf(OtBu)₃* + H₂O → O–Hf(OH)(OtBu)₂* + tBuOH", "notation": "A star marks what is bound to the surface. The atoms before a grafted atom count the surface's hydrogens that its ligands have taken, and it may be bonded to more. OtBu is tert-butoxo.", "molecules": ["Hf(OtBu)₄, tetrakis(tert-butoxo)hafnium", "H₂O, water", "tBuOH, tert-butanol"], "structure_from": "r²SCAN+rVV10 in our DFT code relaxed it, after a search with a learned potential. In that functional the step's energy is -0.23 eV, where a negative one is downhill. That doesn't show that the step occurs, and the product may have lower forms.", "series": ["Core levels after a step on several surfaces: first Hf(OtBu)₄ binds at X–H and loses OtBu as tBuOH; and in this step H₂O replaces the grafted group's OtBu with OH, releasing tBuOH, changing the surface", "Core levels after a step on hydroxylated monoclinic HfO₂(-111), with 2.3 terminal OH and 2.3 bridging OH per nm²: first HfL₄ binds at O–H and loses L as HL; and in this step H₂O replaces the grafted group's L with OH, releasing HL, changing the ligand L"], "slab": "The slab was cut from the bulk crystal, with 3 trilayers, of which the lowest is held. Water was split on it, at places that were sought with the learned potential PET-MAD and ranked in r²SCAN+rVV10. Its back has the same ending, which is held too. Here its cell has 81 O, 37 Hf, 30 H and 8 C in all, on 1.31 nm², which makes 0.76 of the added species per nm². A terminal OH can lean over to bridge two Hf at almost no change of energy, so an adsorbate can move it. On the like face of ZrO₂ every OH is bridging.", "definition": "A binding energy is the energy that takes one electron out of that atom's core shell, with the other electrons relaxed and the nuclei held, as in the main line of an X-ray photoelectron spectrum (XPS). It counts from the clean face's vacuum level, with the substrate's own lines held where they are on the clean face, as spectra are aligned in practice. A measured spectrum counts from the sample's Fermi level, and so lies several eV lower, so it's the distances between the lines here, the substrate's included, that compare with one. A shift is this line less the other, so that a positive one is a higher binding energy. Its initial-state part is the change in the depth of the shell's Kohn–Sham level without a hole, and its final-state part is the rest, which is negative where the hole is better screened. Satellites, multiplets and vibrations are left out.", "method": "Plane-wave PAW DFT in VASP 6.6.1, in r²SCAN, HSE06 and PBEsol, all on that one structure, with a cutoff of 450 eV, real-space projectors, Gaussian smearing of 0.05 eV, the Γ point, and the Coulomb kernel cut off across the vacuum. The PAW files are O, Hf_sv_GW, H and C. Each energy is the difference of two self-consistent total energies, with and without the hole (ΔSCF). The hole is spherical and has no spin, and the rest of the core is frozen. The runs have no spin. The electron leaves the slab. Our own classical correction turns the thin slab, with a hole in every cell, into a thick solid with one hole. It treats the hole as a charge in a layered dielectric (after Komsa and Pasquarello, Phys. Rev. Lett. 110, 095505, 2013), whose permittivity is the slab's own answer to a field in r²SCAN. With a hole the bands' fillings are held, with few or no empty bands, so VASP's warnings of too few bands and of their order are expected. The energy is minimised until a step gains under 3 meV, or for at most 16 steps (twice, if those still gain over 30), in PBEsol from the ground state's orbitals, and then in each other functional from the last one's. That aims at the state which grows out of the ground state, though where the hole pulls an empty level down, electrons can drift into it. Charges are Bader's, from critic2, and count the hole's own. They're only a rough guide to a shift, since a hole makes its atom's basin swell, and the border between two atoms of one element moves easily. So a species' gain of Bader electrons overstates what the hole draws from the slab, most of all where its atom is bonded to the surface. A bond here is a distance within about 0.4 Å of the sum of two covalent radii.", "scale": "The calculation gives only differences, so each functional is made to match one measured line of each element, which no shift depends on: Hf 4f7/2 at 14.2 eV from the Fermi level in hafnium (as given by the X-Ray Data Booklet), with HSE06 made to match r²SCAN on HfCl4 gas instead; O 1s at 539.9 eV in H2O gas (as given by Ozaki et al., 2016); C 1s at 290.84 eV in CH4 gas (as given by Wang and Chong, 2025). ", "known_errors": "Our lab check was on OH, water and small molecules on oxides, half of them on TiO₂. r²SCAN missed 14 measured shifts between two lines of one element in one sample by 0.30 eV on average, or 11% of their mean size (HSE06 by 0.31 eV and PBEsol by 0.29 eV), and by 1.1 at most, and had the right sign in 14 of the 14 of 0.2 eV or more. It missed 4 distances between lines of unlike elements by 0.34 eV on average, or 0.16% (HSE06 by 0.26 eV and PBEsol by 0.53 eV), and by 0.5 at most. That met our own marks. It had no case like this one, with such a species on this sort of substrate, so these values' errors may be larger. A transition metal's own line in a compound is less sure: r²SCAN missed 6 measured shifts of Ti, Cr, Fe and Co between gases by 0.45 eV on average, or 18% (HSE06 by 0.30 eV). The scale of Hf is set in a metallic crystal, and carries over to other materials less well. On such scales r²SCAN's binding energies of gases were off from measurements by -0.1 to +0.1 eV for Sn, -1.2 to -0.3 eV for Ti, -1.1 to -0.3 eV for Cr, +0.3 to +0.4 eV for Fe and +0.2 to +0.9 eV for Co (at most 0.3%), and no other element was tested. A distance between such a line and another element's has that error too, and shifts between like compounds should be surer. On the molecules by which we chose the PAW files, r²SCAN's shifts differed on average from those of all-electron PySCF, whose whole core relaxes, by 0.04 eV for Hf (2%; 3 molecules; 0.25 eV in the final-state part alone), 0.03 eV for O (2%; 8 molecules; 0.05 eV in the final-state part alone) and 0.05 eV for C (1%; 10 molecules; 0.03 eV in the final-state part alone). In tests on a few insulators and semiconductors, a line moved by 0.03 eV on average and 0.16 at most with the holes twice as far apart, at the same coverage (21 holes, in PBEsol); by 0.03 eV on average and 0.10 at most with a thicker slab (9 holes, in PBEsol); by 0.01 eV on average and 0.08 at most with a finer k-mesh (15 holes, in PBEsol); by 0.03 eV on average and 0.13 at most with a cutoff of 600 eV and exact projectors (9 holes, in r²SCAN). Between our thin slabs of one compound, the distance of the substrate's own lines from each other varies by up to about 0.4 eV (0.7 in SrTiO₃). No shift of a surface species from a free molecule was checked against measurements, and such a one also has the error of the face's vacuum level. The lines are for this coverage, and include the field of the species in the other cells. In three PBEsol tests outside metals, a quarter of the coverage moved a line by 0.14 to 0.37 eV, or 14 to 27% of the species' change to the vacuum level. A line also depends on its structure: bonds 0.02 Å shorter moved one molecule's Hf 4f by 0.22 eV.", "not_calculated": "The lines of 1 further sort of atom in or beside the species.", "substrate": {"about": "Its own lines are of a hole on one atom near the clean slab's middle, which is only 5 Å under its outermost atoms, moved by their initial-state shifts to the mean of that element's atoms there.", "binding_energy_eV": {"Hf 4f7/2": {"r²SCAN": 21.33, "HSE06": 21.31, "PBEsol": 20.97}, "O 1s": {"r²SCAN": 535.2, "HSE06": 535.2, "PBEsol": 535.35}}, "standard_deviation_of_those_atoms'_levels_in_r²SCAN_eV": {"Hf": 0.05, "O": 0.21}, "electronic_permittivity_in_the_slab's_middle_in_r²SCAN": 4.5, "change_of_the_vacuum_level_from_the_clean_face's_in_r²SCAN_eV": -0.9}, "lines": [{"line": "Hf 4f7/2", "atom": "Hf1", "which_is": "Hf in C8H19HfO3, bonded to 3 O, and to 2 O of the surface", "atoms_like_it_with_itself": 1, "bond_lengths_ang": {"O": [1.94, 2.07, 2.07], "surface O": [1.91, 2.14]}, "height_over_the_clean_face's_outermost_heavy_atom_ang": 0.8, "binding_energy_eV": {"r²SCAN": 21.36, "HSE06": 21.38, "PBEsol": 21.02}, "shifts": [{"from": "the substrate's own line", "eV": {"r²SCAN": 0.04, "HSE06": 0.07, "PBEsol": 0.05}, "initial-state_part_in_r²SCAN_eV": -0.27, "final-state_part_in_r²SCAN_eV": 0.31}, {"from": "free Hf(OtBu)4's Hf bonded to 4 O", "eV": {"r²SCAN": 0.29, "HSE06": 0.29, "PBEsol": 0.25}, "initial-state_part_in_r²SCAN_eV": 1.23, "final-state_part_in_r²SCAN_eV": -0.94}], "in_r²SCAN": {"bader_charge_without_and_with_the_hole_e": [2.55, 2.69], "species'_gain_of_bader_electrons_with_the_hole": 0.41, "correction_for_the_hole's_images_already_included_eV": 2.78}}, {"line": "O 1s", "atom": "O2", "which_is": "O in C8H19HfO3, bonded to H and Hf, and to Hf of the surface", "atoms_like_it_with_itself": 1, "bond_lengths_ang": {"H": [0.96], "Hf": [2.07], "surface Hf": [2.22]}, "height_over_the_clean_face's_outermost_heavy_atom_ang": 0.4, "binding_energy_eV": {"r²SCAN": 537.37, "HSE06": 537.39, "PBEsol": 537.34}, "shifts": [{"from": "the substrate's own line", "eV": {"r²SCAN": 2.16, "HSE06": 2.19, "PBEsol": 1.99}, "initial-state_part_in_r²SCAN_eV": 1.01, "final-state_part_in_r²SCAN_eV": 1.15}, {"from": "free H2O's O bonded to 2 H", "eV": {"r²SCAN": -2.53, "HSE06": -2.51, "PBEsol": -2.56}, "initial-state_part_in_r²SCAN_eV": 0.65, "final-state_part_in_r²SCAN_eV": -3.18}], "in_r²SCAN": {"bader_charge_without_and_with_the_hole_e": [-1.32, -0.81], "species'_gain_of_bader_electrons_with_the_hole": 0.21, "correction_for_the_hole's_images_already_included_eV": 2.7}}, {"line": "C 1s", "atom": "C3", "which_is": "C in C8H19HfO3, bonded to O and 3 C", "atoms_like_it_with_itself": 2, "bond_lengths_ang": {"O": [1.42], "C": [1.53, 1.53, 1.53]}, "height_over_the_clean_face's_outermost_heavy_atom_ang": 3.7, "binding_energy_eV": {"r²SCAN": 291.94, "HSE06": 292.04, "PBEsol": 292.0}, "shifts": [{"from": "free Hf(OtBu)4's C bonded to O and 3 C", "eV": {"r²SCAN": 0.18, "HSE06": 0.19, "PBEsol": 0.15}, "initial-state_part_in_r²SCAN_eV": 0.88, "final-state_part_in_r²SCAN_eV": -0.7}], "in_r²SCAN": {"bader_charge_without_and_with_the_hole_e": [0.59, -0.51], "species'_gain_of_bader_electrons_with_the_hole": 0.14, "range_of_the_like_atoms'_initial-state_shifts_from_this_one_eV": [0.0, 0.26], "correction_for_the_hole's_images_already_included_eV": 3.14}}, {"line": "O 1s", "atom": "O4", "which_is": "O in C8H19HfO3, bonded to C and Hf, and to Hf of the surface", "atoms_like_it_with_itself": 1, "bond_lengths_ang": {"C": [1.47], "Hf": [2.07], "surface Hf": [2.26]}, "height_over_the_clean_face's_outermost_heavy_atom_ang": 0.6, "binding_energy_eV": {"r²SCAN": 536.71, "HSE06": 536.74, "PBEsol": 536.8}, "shifts": [{"from": "the substrate's own line", "eV": {"r²SCAN": 1.51, "HSE06": 1.55, "PBEsol": 1.45}, "initial-state_part_in_r²SCAN_eV": 0.97, "final-state_part_in_r²SCAN_eV": 0.54}, {"from": "free Hf(OtBu)4's O bonded to C and Hf", "eV": {"r²SCAN": 0.49, "HSE06": 0.54, "PBEsol": 0.45}, "initial-state_part_in_r²SCAN_eV": 1.56, "final-state_part_in_r²SCAN_eV": -1.07}], "in_r²SCAN": {"bader_charge_without_and_with_the_hole_e": [-1.23, -0.73], "species'_gain_of_bader_electrons_with_the_hole": 0.21, "correction_for_the_hole's_images_already_included_eV": 2.77}}, {"line": "O 1s", "atom": "O5", "which_is": "O in C8H19HfO3, bonded to C and Hf", "atoms_like_it_with_itself": 1, "bond_lengths_ang": {"C": [1.42], "Hf": [1.94]}, "height_over_the_clean_face's_outermost_heavy_atom_ang": 2.6, "binding_energy_eV": {"r²SCAN": 536.29, "HSE06": 536.26, "PBEsol": 536.41}, "shifts": [{"from": "the substrate's own line", "eV": {"r²SCAN": 1.08, "HSE06": 1.07, "PBEsol": 1.06}, "initial-state_part_in_r²SCAN_eV": 0.33, "final-state_part_in_r²SCAN_eV": 0.75}, {"from": "free Hf(OtBu)4's O bonded to C and Hf", "eV": {"r²SCAN": 0.06, "HSE06": 0.06, "PBEsol": 0.06}, "initial-state_part_in_r²SCAN_eV": 0.92, "final-state_part_in_r²SCAN_eV": -0.86}], "in_r²SCAN": {"bader_charge_without_and_with_the_hole_e": [-1.24, -0.72], "species'_gain_of_bader_electrons_with_the_hole": 0.2, "correction_for_the_hole's_images_already_included_eV": 2.99}}, {"line": "C 1s", "atom": "C6", "which_is": "C in C8H19HfO3, bonded to 3 H and C", "atoms_like_it_with_itself": 6, "bond_lengths_ang": {"H": [1.09, 1.09, 1.09], "C": [1.53]}, "height_over_the_clean_face's_outermost_heavy_atom_ang": 4.6, "binding_energy_eV": {"r²SCAN": 290.32, "HSE06": 290.35, "PBEsol": 290.31}, "shifts": [{"from": "free Hf(OtBu)4's C bonded to 3 H and C", "eV": {"r²SCAN": 0.29, "HSE06": 0.3, "PBEsol": 0.25}, "initial-state_part_in_r²SCAN_eV": 0.93, "final-state_part_in_r²SCAN_eV": -0.64}], "in_r²SCAN": {"bader_charge_without_and_with_the_hole_e": [0.01, -1.07], "species'_gain_of_bader_electrons_with_the_hole": 0.12, "range_of_the_like_atoms'_initial-state_shifts_from_this_one_eV": [-0.18, 0.06], "correction_for_the_hole's_images_already_included_eV": 3.25}}, {"line": "Hf 4f7/2", "atom": "Hf7", "which_is": "surface Hf bonded to 6 O, and to O of the species", "atoms_like_it_with_itself": 2, "bond_lengths_ang": {"O": [2.05, 2.07, 2.14, 2.16, 2.19, 2.29], "species O": [2.22]}, "height_over_the_clean_face's_outermost_heavy_atom_ang": -1.8, "binding_energy_eV": {"r²SCAN": 21.49, "HSE06": 21.49, "PBEsol": 21.11}, "shifts": [{"from": "the substrate's own line", "eV": {"r²SCAN": 0.17, "HSE06": 0.19, "PBEsol": 0.14}, "initial-state_part_in_r²SCAN_eV": 0.09, "final-state_part_in_r²SCAN_eV": 0.08}], "in_r²SCAN": {"bader_charge_without_and_with_the_hole_e": [2.67, 2.81], "correction_for_the_hole's_images_already_included_eV": 2.48}}, {"line": "O 1s", "atom": "O8", "which_is": "surface O bonded to 3 Hf, and to Hf of the species", "atoms_like_it_with_itself": 1, "bond_lengths_ang": {"Hf": [2.19, 2.2, 2.32], "species Hf": [2.14]}, "height_over_the_clean_face's_outermost_heavy_atom_ang": -1.3, "binding_energy_eV": {"r²SCAN": 535.32, "HSE06": 535.36, "PBEsol": 535.45}, "shifts": [{"from": "the substrate's own line", "eV": {"r²SCAN": 0.12, "HSE06": 0.16, "PBEsol": 0.11}, "initial-state_part_in_r²SCAN_eV": 0.02, "final-state_part_in_r²SCAN_eV": 0.1}], "in_r²SCAN": {"bader_charge_without_and_with_the_hole_e": [-1.35, -0.82], "correction_for_the_hole's_images_already_included_eV": 2.56}}, {"line": "O 1s", "atom": "O9", "which_is": "surface O bonded to Hf, and to Hf of the species", "atoms_like_it_with_itself": 1, "bond_lengths_ang": {"Hf": [2.04], "species Hf": [1.91]}, "hydrogen_bonds": ["accepted from O, 2.06 Å from the H"], "height_over_the_clean_face's_outermost_heavy_atom_ang": 0.1, "binding_energy_eV": {"r²SCAN": 535.02, "HSE06": 535.01, "PBEsol": 535.14}, "shifts": [{"from": "the substrate's own line", "eV": {"r²SCAN": -0.19, "HSE06": -0.18, "PBEsol": -0.21}, "initial-state_part_in_r²SCAN_eV": -0.27, "final-state_part_in_r²SCAN_eV": 0.08}], "in_r²SCAN": {"bader_charge_without_and_with_the_hole_e": [-1.24, -0.74], "correction_for_the_hole's_images_already_included_eV": 2.67}}, {"line": "O 1s", "atom": "O10", "which_is": "surface O bonded to H and 2 Hf", "atoms_like_it_with_itself": 1, "bond_lengths_ang": {"H": [0.96], "Hf": [2.2, 2.31]}, "height_over_the_clean_face's_outermost_heavy_atom_ang": -0.3, "binding_energy_eV": {"r²SCAN": 536.29, "HSE06": 536.29, "PBEsol": 536.32}, "shifts": [{"from": "the substrate's own line", "eV": {"r²SCAN": 1.09, "HSE06": 1.1, "PBEsol": 0.97}, "initial-state_part_in_r²SCAN_eV": 0.18, "final-state_part_in_r²SCAN_eV": 0.91}], "in_r²SCAN": {"bader_charge_without_and_with_the_hole_e": [-1.29, -0.82], "correction_for_the_hole's_images_already_included_eV": 2.54}}], "agreement_of_the_functionals": {"shifts_whose_sign_they_agree_on": 12, "shifts_whose_sign_they_disagree_on": 0, "other_shifts_within_0.1_eV_of_zero_in_one_or_more": 2, "their_mean_span": "0.06 eV, or 9% of the shifts' mean size"}, "clean_face's_top_atoms'_binding_energies_in_r²SCAN_eV": ["O bonded to H and Hf, 0.0 Å deep: 535.96", "Hf bonded to 7 O, 1.9 Å deep: 21.28", "Hf bonded to 7 O, 2.2 Å deep: 21.59", "O bonded to H and 2 Hf, 0.6 Å deep: 536.22", "O bonded to 3 Hf, 1.3 Å deep: 534.75", "O bonded to 3 Hf, 1.2 Å deep: 535.15", "Hf bonded to 6 O, 1.9 Å deep: 21.52", "O bonded to 4 Hf, 2.8 Å deep: 535.51", "O bonded to 3 Hf, 2.0 Å deep: 534.75", "O bonded to 3 Hf, 1.7 Å deep: 535.11", "O bonded to 3 Hf, 3.2 Å deep: 535.19"], "structure": {"about": "In Å, with z along the outward normal. The atoms with lines are numbered, and the rest of the species and the slab's nearest atoms follow.", "cell_ang": [[11.87, 0.0, 0.0], [-4.945, 11.033, 0.0], [0.0, 0.0, 27.0]], "atoms": ["Hf1 0.00 0.00 0.00", "O2 0.99 -1.78 -0.39", "C3 -1.10 -1.15 2.87", "O4 0.80 1.90 -0.18", "O5 -0.39 -0.48 1.84", "C6 -1.66 -0.09 3.82", "Hf7 0.93 -2.03 -2.59", "O8 0.49 0.05 -2.08", "O9 -1.76 0.04 -0.75", "O10 4.96 -2.11 -1.10", "C 1.84 2.09 1.98", "C 0.93 2.79 0.98", "C -0.48 3.01 1.53", "C 1.56 4.13 0.61", "H 1.95 2.69 2.89", "H 1.43 1.12 2.29", "H 2.83 1.94 1.54", "H -0.91 2.07 1.88", "H -1.12 3.43 0.75", "H -0.45 3.70 2.38", "H 1.81 4.66 1.53", "H 2.49 3.99 0.05", "H 0.85 4.75 0.05", "C -0.12 -2.06 3.60", "C -2.23 -1.95 2.23", "H -0.62 -2.59 4.42", "H 0.29 -2.80 2.92", "H 0.70 -1.48 4.02", "H -2.20 -0.56 4.65", "H -2.35 0.56 3.28", "H -0.85 0.52 4.23", "H -2.82 -2.47 2.99", "H -1.83 -2.69 1.54", "H -2.89 -1.28 1.67", "H 0.90 -2.55 0.17", "H 4.50 -1.36 -0.71", "Hf -1.70 0.43 -2.76", "O 0.90 -2.35 -4.61", "H 9.14 -1.77 -0.96", "O 2.88 -1.38 -2.78", "O -0.36 -3.63 -2.00", "O 2.15 -3.78 -2.34", "Hf 4.07 -3.15 -2.82", "Hf 1.39 2.04 -2.35", "O 4.47 3.47 -0.79", "O -1.17 -1.53 -3.37", "Hf 6.86 -1.70 -2.35", "O 6.08 -3.73 -2.35", "O 0.28 3.89 -2.04", "O -0.40 2.00 -3.57", "H 3.69 1.86 -1.02", "O 5.27 -1.59 -3.71", "O 5.89 0.25 -1.97", "O -3.66 -0.12 -2.71", "H 2.91 -5.61 -0.96", "O 2.68 3.56 -2.69", "O 3.16 1.14 -1.44", "O 2.37 1.11 -3.92", "O 2.39 -6.30 -1.39"]}, "run_times": ["the ground state of a slab in VASP, in PBEsol and then r²SCAN and then HSE06, with its answer to a field (156 atoms): 4,548 s on 16 vCPUs (AMD EPYC).", "a core hole of a slab in VASP, in PBEsol and then r²SCAN and then HSE06, 10 runs (156 atoms): 2,159 to 4,245 s each on 16 vCPUs (AMD EPYC, Intel Xeon)."]}